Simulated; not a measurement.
{"formula": "CaSiO3", "space_group": "P-1", "property": "Seebeck coefficient against doping and temperature", "of": {"carriers": "holes"}, "method": {"name": "Boltzmann equation at a constant relaxation time, on r²SCAN's bands with spin–orbit coupling", "program": "The DFT code and BoltzTraP2 26.3.1", "known_error": "In our only tests with gaps over 1 eV in r²SCAN, on three oxides and TiCoSb, whose gaps reach 2.2 eV, it fell short of all 14 measured coefficients, typically by a third. Our checks add no k-points between the lines that a note describes, so a value can occasionally be off by several times what they show, above all where many bands cross near an edge, as in a supercell."}, "notes": ["Each mass is that of one parabolic band with as many holes and the same conductivity or Seebeck coefficient.", "While one sign of carrier conducts, the coefficient depends on how the relaxation time changes with energy, and not on its length. The second set of values has scattering in proportion to the density of states, which in doped crystals missed measurements by more, nearly always falling short, and sometimes had the wrong sign.", "The highest power factor is sought among the dopings of 10¹⁷ to 10²¹ per cm³ that give the coefficient the carriers' own sign, and leave the Fermi level within 0.5 eV of the gap.", "Doping only moves the Fermi level in the static crystal's bands, which is crude at 10²¹ per cm³. Phonon drag and polarons are left out, and whether the crystal can be so doped or so heated isn't calculated.", "The remaining notes are on the crystal's structure and ground state.", "A real form can lie above another if it is made at high pressure or temperature. DFT can also misrank two forms, as r²SCAN puts rutile above anatase, and hcp Co above bcc.", "The gap in r²SCAN is typically 20 to 30% too narrow, by our tests."], "caution": "Some of these results are doubtful; see the notes after them.", "values": {"net_doping_per_cm3": [1e+18, 1e+19, 1e+20, 1e+21], "seebeck_coefficient_microvolt_per_K": {"300 K": [714, 515, 317, 118], "600 K": [750, 551, 352, 147], "900 K": [773, 574, 375, 173]}, "seebeck_coefficient_with_scattering_by_density_of_states_microvolt_per_K": {"300 K": [708, 509, 312, 125], "600 K": [749, 550, 351, 146], "900 K": [766, 567, 368, 163]}, "seebeck_coefficient_by_axis_microvolt_per_K": {"best conducting": {"300 K": [716, 517, 319, 118], "600 K": [747, 548, 349, 142], "900 K": [765, 566, 368, 163]}, "second": {"300 K": [666, 468, 270, 80], "600 K": [820, 622, 427, 264], "900 K": [899, 701, 503, 312]}, "third": {"300 K": [677, 478, 280, 97], "600 K": [790, 591, 395, 219], "900 K": [869, 671, 474, 286]}}, "conductivity_over_relaxation_time_1e18_per_ohm_m_s": {"300 K": [0.0091, 0.091, 0.9, 8.2], "600 K": [0.0069, 0.069, 0.68, 6.0], "900 K": [0.0049, 0.049, 0.49, 4.3]}, "conductivity_over_relaxation_time_by_axis_1e18_per_ohm_m_s": {"best conducting": {"300 K": [0.026, 0.26, 2.6, 24], "600 K": [0.02, 0.2, 2.0, 17], "900 K": [0.014, 0.14, 1.4, 12]}, "second": {"300 K": [0.00075, 0.0075, 0.072, 0.45], "600 K": [0.00056, 0.0056, 0.056, 0.53], "900 K": [0.00067, 0.0067, 0.067, 0.7]}, "third": {"300 K": [0.00033, 0.0033, 0.032, 0.22], "600 K": [0.00024, 0.0024, 0.024, 0.22], "900 K": [0.00024, 0.0024, 0.024, 0.24]}}, "fermi_level_below_the_valence_band_top_eV": {"300 K": [-0.16, -0.1, -0.04, 0.04], "600 K": [-0.37, -0.25, -0.13, 0.01], "900 K": [-0.59, -0.41, -0.23, -0.04]}, "conductivity_mass_in_electron_masses": {"300 K": [3.1, 3.1, 3.1, 3.5], "600 K": [4.1, 4.1, 4.2, 4.7], "900 K": [5.7, 5.7, 5.8, 6.5]}, "seebeck_mass_in_electron_masses": {"300 K": [5.5, 5.5, 5.4, 4.4], "600 K": [3.6, 3.6, 3.6, 3.0], "900 K": [2.9, 2.9, 2.9, 2.5]}, "highest_power_factor_over_relaxation_time_1e10_W_per_m_K2_s": {"300 K": 14, "600 K": 14, "900 K": 13}, "doping_at_that_power_factor_per_cm3": {"300 K": 5e+20, "600 K": 6e+20, "900 K": 7e+20}, "seebeck_coefficient_at_that_power_factor_microvolt_per_K": {"300 K": 181, "600 K": 196, "900 K": 200}, "gap_of_these_bands_eV": 5.55}, "structure": {"cell": {"a": 6.654, "b": 6.696, "c": 9.274, "alpha": 69.76, "beta": 83.46, "gamma": 75.98}, "sites": [["Ca", "2i", 0.074, 0.4217, 0.3353], ["Ca", "2i", 0.2378, 0.2553, 0.0006], ["Ca", "2i", 0.4098, 0.768, 0.3525], ["Si", "2i", 0.0432, 0.0218, 0.6986], ["Si", "2i", 0.2704, 0.7737, 0.9844], ["Si", "2i", 0.3929, 0.6609, 0.7063], ["O", "2i", 0.0428, 0.7306, 0.4037], ["O", "2i", 0.1282, 0.6002, 0.0602], ["O", "2i", 0.1367, 0.0044, 0.8627], ["O", "2i", 0.1394, 0.1107, 0.2641], ["O", "2i", 0.2454, 0.9011, 0.6133], ["O", "2i", 0.2677, 0.471, 0.7432], ["O", "2i", 0.3858, 0.8434, 0.0947], ["O", "2i", 0.4124, 0.3836, 0.4058], ["O", "2i", 0.4537, 0.6899, 0.8648]], "relaxed_in": "r²SCAN", "starting_structure": "a measured one from the Crystallography Open Database"}, "ground_state": {"method": "r²SCAN", "program": "dft", "energy_above_hull_meV_per_atom": 14, "magnetic_order": "none"}, "notes_on_the_results": {"notes": ["The bands have a gap of 5.55 eV, against a gap of 5.55 eV without spin–orbit coupling.", "Within 0.3 eV of their top, the valence bands have maxima at Γ (one valley), at a point near k = (−0.23, 0.37, 0.04) (2 valleys, 0.18 eV lower) and at a point near k = (−0.23, 0.32, 0.44) (2 valleys, 0.27 eV lower). Here k is in the reciprocal axes of the conventional cell. Valleys with a barrier of under 15 meV between them count as one. Where two bands cross, the interpolation can make the crossing look like a valley.", "The sums count the calculated bands' states within 1.2 eV of the band edges, with BoltzTraP2's limit on the Fermi function's argument (fd._FD_XMAX) set to 60. For the second set, our script finds the mean squared velocity at each energy in bins of 0.005 meV, on up to eight randomly shifted k-meshes.", "BoltzTraP2 interpolated the bands from 1,396 k-points that symmetry leaves distinct, and misses further points near the edges by about 1 meV. The crystal's lattice planes lie up to 8.7 Å apart, so each k-point near a band edge was put on a line of 16 across the zone, at right angles to those planes. As a check, the sums were repeated with lines of half as many, and with a Fourier series that is smoother from one line to the next, each time with other random shifts. That changes the given tables of Seebeck coefficients and conductivities by 2% or less, with a coefficient's size taken as at least 86 μV/K and at most 500.", "The values without an axis are for grains of all orientations side by side. In so low a symmetry the axes are the conductivity's principal ones, which are found anew at each doping and temperature. It can conduct under 5% as well along the second and along the third as it does at best, so the coefficient there is of little use.", "The remaining notes are on the crystal's structure and ground state.", "The crystal lies 14 meV per atom above another structure of this formula, a measured one (COD 9005777) in space group P-1 too but with its atoms arranged differently."]}, "run_times": {"this_property": ["r²SCAN+SOC single point with band energies, 10 runs (30 atoms, 32 k-points): from 24 s (bands at 7 k-points) to 6.4 min (bands at 192 k-points) on 16 vCPUs, summing to 29 min.", "BoltzTraP2, band interpolation and Boltzmann transport, 3 runs (30 atoms, 19 bands): from 26 s (700 irreducible k-points) to 36 s (1,396 irreducible k-points) on 4 vCPUs (AMD EPYC), summing to 93 s.", "BoltzTraP2, band interpolation and search for valleys (30 atoms, 19 bands, 246 irreducible k-points): 4 s on 4 vCPUs (AMD EPYC).", "Together these used 7.8 vCPU-hours."]}}